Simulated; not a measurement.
{"formula": "Rb2Na2SiO4", "space_group": "Pbca", "property": "orbital make-up of the electronic states", "method": {"name": "r²SCAN, with Löwdin's projections of the states", "program": "our DFT code", "known_error": "In our tests on 61 crystals, our DFT code and VASP agreed within 0.05 eV on a centre and 1 point on a share nine times in ten, but another choice of orbitals often changes a share by 10 to 60% of itself, and typically moves a centre by 0.1 eV, or by 0.3 for an early metal's d and 0.7 for a metal's p."}, "notes": ["Our DFT code projects the states on free atoms' orbitals, made orthogonal by Löwdin's method, and our own script averages over energy, so counts and shares are approximate.", "A shell's centre is the mean energy of the middle 80% of its filled states, over all its element's atoms, and its marks are the means around their 10% and 90% points. Its count includes its share of the bonds, so a formally empty shell has one too.", "What a shell has below the lowest energy that is counted, as in the 2s bands of N, O and F, is left out, so its count can be short.", "Energies are from the valence-band top, and states are counted down to −12 eV, or −17 for Rb 4p. A shell may have gaps between its marks, so its centre is a mean and needn't be a level. Weight in a distant band can pull a mark far out, and the centre too.", "The shares of the highest filled and the lowest empty state are means over any states that are degenerate with them. Those within 0.3 eV can differ, since a flatter band nearby can outweigh that state.", "These states are calculated without spin–orbit coupling, which would split Rb 4p.", "The remaining notes are on the crystal's structure and ground state.", "The gap in r²SCAN is typically 20 to 30% too narrow, by our tests."], "caution": "Some of these results are doubtful; see the notes after them.", "structure": {"cell": {"a": 9.782, "b": 10.899, "c": 11.12}, "sites": [["Rb", "8c", 0.1408, 0.1501, 0.1348], ["Rb", "8c", 0.2022, 0.0626, 0.4639], ["Na", "8c", 0.033, 0.7484, 0.0937], ["Na", "8c", 0.0915, 0.0493, 0.7456], ["Si", "8c", 0.1578, 0.6961, 0.8172], ["O", "8c", 0.0394, 0.6483, 0.9117], ["O", "8c", 0.1212, 0.6624, 0.2733], ["O", "8c", 0.1581, 0.6061, 0.6971], ["O", "8c", 0.1895, 0.1905, 0.8793]], "relaxed_in": "r²SCAN", "starting_structure": "a calculated one from the Materials Project"}, "values": {"filled_shells": {"Rb 4p": {"electrons_per_atom": 5.9, "centre_eV": -9.65, "lower_mark_eV": -10.1, "upper_mark_eV": -9.3}, "Si 3p": {"electrons_per_atom": 0.9, "centre_eV": -3.01, "lower_mark_eV": -3.7, "upper_mark_eV": -2.1}, "O 2p": {"electrons_per_atom": 5.3, "centre_eV": -1.48, "lower_mark_eV": -3.7, "upper_mark_eV": -0.1}}, "shares_within_0.3_eV_of_the_valence_band_top_percent": {"O 2p": 97, "the rest": 3}, "shares_within_0.3_eV_of_the_conduction_band_bottom_percent": {"O 2p": 3, "the rest": 97}, "shares_of_the_highest_filled_state_percent": {"O 2p": 97, "the rest": 3}, "shares_of_the_lowest_empty_state_percent": {"the rest": 99}}, "ground_state": {"method": "r²SCAN", "program": "our DFT code", "energy_above_hull_meV_per_atom": 0, "magnetic_order": "none"}, "notes_on_the_results": {"notes": ["The highest energy at which Rb 4p holds most of the states is −9.18 eV, and the next band begins 4.15 eV above that.", "The rest of the states lies in shells that aren't named, such as most elements' outer s, or in no orbital, as between the atoms. At the conduction-band bottom it is so large that the named shells are a poor description. Most metals' empty p shells aren't projected on, so their neighbours' counts and shares take in part of that weight."]}, "run_times": {"this_property": ["Our DFT code, r²SCAN single point with density of states (72 atoms, 3×3×3 k-mesh, 150-point k-mesh for the density of states): 7.4 min on 16 vCPUs (Intel Xeon)."]}}